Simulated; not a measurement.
{"title": "Al in place of Ga, by its depth in GaAs(001)-β2(2×4)", "sort": "surface segregation", "process": "epitaxy on GaAs from the vapour, or its doping, pretreatment or contamination", "equation": "Al (deep) + Ga (shallow) → Al (shallow) + Ga (deep)", "surface": "GaAs(001)-β2(2×4): two As dimers on top and one in a trench. It is clean.", "series": [{"series": "surface segregation, as the dopant changes (its sublattice: cation sites; crystal: GaAs; face: (001)-β2(2×4); cover: none)", "what_changes": "the dopant", "here": "Al"}, {"series": "surface segregation, as the face changes (dopant: Al; its sublattice: cation sites; crystal: GaAs; cover: none)", "what_changes": "the face", "here": "(001)-β2(2×4)"}, {"series": "surface segregation, as the crystal changes (dopant: Al; its sublattice: cation sites; face: (001)-β2(2×4); cover: none)", "what_changes": "the crystal", "here": "GaAs"}], "method": {"slab": "The slab has 11 atomic layers, and was built at the bulk's r²SCAN+rVV10 lattice constants. Its lowest two layers are held, as is the underside's ending of H on three dangling bonds in four. The top's reconstruction and cover were chosen, and weren't tested against others. The dopant was relaxed from the lattice's sites. No other form, such as an interstitial, was searched for. For this record DFT relaxed all but the 56 held atoms of the slab's 188 (AlGa₇₅As₈₈H₂₄), in a periodic cell of 15.97 by 15.97 Å at 90° (2.55 nm²) that is 27.5 Å high.", "dft": "Plane-wave PAW DFT in our DFT code, with a cutoff of 510 eV (around which the plane waves fade out), the single k-point (0.25, 0.25), Gaussian smearing of 0.02 eV and a dipole correction. Structures were converged on r²SCAN+rVV10's own forces, to 0.03 eV/Å unless a doubt says otherwise, by our optimiser, in which a learned potential only chooses the next point. Each energy is then a single point with a search for lower electronic states, magnetic ones included. The values in HSE06-D3(BJ), rev-vdW-DF2, RPBE and ωB97M-V are such single points on r²SCAN+rVV10's structures, and not those methods' own minima or saddles. RPBE has no dispersion term, so can put a state that dispersion binds, as it does a large adsorbed molecule, far too high.", "search": "Each slab was relaxed by DFT from the built lattice, with no search for rebuilt forms, so a lower form may exist."}, "known_errors": ["This sort of step missed our check against measurements. Against 6 measured segregation enthalpies on Si(001) and Ge(001), r²SCAN+rVV10 was off by 0.29 eV on average (53% of their mean size), and too low in 4. On the same structures the error was 0.30 eV (53%) in HSE06-D3(BJ), 0.26 eV (47%) in rev-vdW-DF2, 0.28 eV (51%) in RPBE. Of 9 differences over 0.3 eV between those cases, r²SCAN+rVV10 had the right sign in 8, and was off by 0.39 eV (72%) on average. The references are all one laboratory's, from growth that may not have reached equilibrium, and no compound was checked.", "On our structures, mostly of non-metals, VASP's single points repeated 133 of r²SCAN+rVV10's barriers to 0.008 eV on average (1% of their mean size), and 159 reaction energies to 0.012 eV (1%). A finer k-mesh moved such values by under 0.01 eV on average (under 1%), and by 0.17 eV at most.", "Segregation energies can depend more on the k-mesh than that average, where the dopant gives a carrier. A dopant can also give its carrier to the surface's own states, and its energy then needn't have levelled off by the deep reference's layer.", "Energies are electronic ones, extrapolated to no smearing, with no zero-point, thermal or entropy terms and no spin–orbit coupling. They hold for this slab and coverage, and the slab's size wasn't varied for this case."], "values": [{"quantity": "segregation energy to the second atomic layer (a fourfold site)", "definition": "The neutral slab's energy with the Al atom there, less that with it in the sixth atomic layer, so it's negative where the shallower site is favoured. There is one Al atom to 255 Å² of the face, so neither state is the dilute bulk's. Where a layer has several such sites, the lowest counts.", "eV": {"r²SCAN+rVV10": 0.03, "HSE06-D3(BJ)": 0.01, "rev-vdW-DF2": 0.06, "RPBE": 0.04, "ωB97M-V": 0.02}, "agreement": "The slab's 4 methods with dispersion agree on the sign, and span 0.05 eV."}, {"quantity": "segregation energy to the second atomic layer (a threefold site)", "definition": "As for the value before, at this site.", "eV": {"r²SCAN+rVV10": 0.26, "HSE06-D3(BJ)": 0.26, "rev-vdW-DF2": 0.27, "RPBE": 0.29, "ωB97M-V": 0.26}, "agreement": "The slab's 4 methods with dispersion agree on the sign, and span 0.01 eV, or 4% of r²SCAN+rVV10's value. RPBE, without dispersion, has the same sign as r²SCAN+rVV10."}, {"quantity": "segregation energy to the fourth atomic layer", "definition": "As for the value before, at this site.", "eV": {"r²SCAN+rVV10": 0.01, "HSE06-D3(BJ)": 0.0, "rev-vdW-DF2": 0.0, "RPBE": -0.02, "ωB97M-V": 0.01}, "agreement": "The slab's 4 methods with dispersion span 0.01 eV."}], "states": {"about": "All of these are r²SCAN+rVV10's, unless a key names another method. An atom's number is its place in the cell, and a bonded neighbour is any atom within about 1.3 times the sum of the covalent radii, which at a saddle can be a mere contact. Bader's charges are left out where their basins were doubtful, and on a slab with covalent bonds between like atoms, where their signs can mislead. Löwdin's are on another scale, and are too positive by the electrons that their orbitals miss, as their mean shows. A slab's gap and edges are those of the whole thin slab at its k-points, surface states and underside included, so they aren't the material's own. Those points omit Γ, so they can overstate even the slab's gap, and serve only to compare states. The dipole is the whole cell's, and is positive where its positive end is on top.", "each": [{"state": "Al in the second atomic layer (a fourfold site)", "formula": "AlGa₇₅As₈₈H₂₄", "forms_relaxed_by_dft": 2, "bonded_neighbours_Å": {"Al13": "As30 2.44, As3 2.52, As4 2.52, As26 2.54"}, "loewdin_charges_e": {"Al13": 0.32, "mean of all atoms": 0.03}, "gap_eV": {"r²SCAN+rVV10": 1.59, "HSE06-D3(BJ)": 2.01}, "band_edges_from_the_vacuum_eV": {"r²SCAN+rVV10": {"highest_filled": -5.38, "lowest_empty": -3.79}, "HSE06-D3(BJ)": {"highest_filled": -5.59, "lowest_empty": -3.57}}, "dipole_e_Å": -0.84, "positions_Å": "As3 4.10 6.72 21.24; As4 8.04 6.72 21.24; Al13 6.07 6.20 19.76; As26 6.07 3.99 18.52; As30 6.07 7.98 18.08"}, {"state": "Al in the second atomic layer (a threefold site)", "formula": "AlGa₇₅As₈₈H₂₄", "forms_relaxed_by_dft": 2, "bonded_neighbours_Å": {"Al14": "As4 2.39, As31 2.41, As27 2.47"}, "loewdin_charges_e": {"Al14": 0.46, "mean of all atoms": 0.03}, "gap_eV": {"r²SCAN+rVV10": 1.6, "HSE06-D3(BJ)": 2.02}, "band_edges_from_the_vacuum_eV": {"r²SCAN+rVV10": {"highest_filled": -5.38, "lowest_empty": -3.78}, "HSE06-D3(BJ)": {"highest_filled": -5.59, "lowest_empty": -3.57}}, "dipole_e_Å": -0.84, "positions_Å": "As4 8.00 6.72 21.26; Al14 9.45 6.14 19.44; As27 10.06 3.98 18.42; As31 10.16 8.00 18.10"}, {"state": "Al in the fourth atomic layer", "formula": "AlGa₇₅As₈₈H₂₄", "forms_relaxed_by_dft": 4, "bonded_neighbours_Å": {"Al47": "As30 2.42, As59 2.43, As63 2.43, As31 2.48"}, "loewdin_charges_e": {"Al47": 0.35, "mean of all atoms": 0.03}, "gap_eV": {"r²SCAN+rVV10": 1.58, "HSE06-D3(BJ)": 2.01}, "band_edges_from_the_vacuum_eV": {"r²SCAN+rVV10": {"highest_filled": -5.38, "lowest_empty": -3.79}, "HSE06-D3(BJ)": {"highest_filled": -5.58, "lowest_empty": -3.58}}, "dipole_e_Å": -0.83, "positions_Å": "As30 6.07 7.99 18.07; As31 10.17 8.00 18.11; Al47 8.09 7.99 16.75; As59 8.07 5.93 15.46; As63 8.06 10.04 15.44"}, {"state": "Al in the sixth atomic layer", "formula": "AlGa₇₅As₈₈H₂₄", "forms_relaxed_by_dft": 5, "bonded_neighbours_Å": {"Al75": "As59 2.45, As91 2.45, As95 2.47, As60 2.49"}, "loewdin_charges_e": {"Al75": 0.36, "mean of all atoms": 0.03}, "gap_eV": {"r²SCAN+rVV10": 1.59, "HSE06-D3(BJ)": 2.02}, "band_edges_from_the_vacuum_eV": {"r²SCAN+rVV10": {"highest_filled": -5.38, "lowest_empty": -3.79}, "HSE06-D3(BJ)": {"highest_filled": -5.59, "lowest_empty": -3.57}}, "dipole_e_Å": -0.83, "positions_Å": "As59 8.07 5.92 15.45; As60 12.13 5.96 15.62; Al75 10.13 5.97 14.13; As91 10.10 4.03 12.64; As95 10.05 7.95 12.65"}]}, "run_times": ["r²SCAN+rVV10 relaxation in our DFT code, with the learned potential PET-MAD choosing the steps, 13 runs (188 atoms): 318 to 552 s each on 16 vCPUs (AMD EPYC).", "r²SCAN+rVV10 single point in our DFT code, with a search for lower electronic states, 13 runs (188 atoms): 353 to 653 s each on 16 vCPUs (AMD EPYC, Intel Xeon).", "rev-vdW-DF2 single point in our DFT code, with a search for lower electronic states, 4 runs (188 atoms): 289 to 383 s each on 16 vCPUs (AMD EPYC).", "RPBE single point in our DFT code, with a search for lower electronic states, 4 runs (188 atoms): 254 to 433 s each on 16 vCPUs (AMD EPYC).", "HSE06-D3(BJ) single point in our DFT code, with a search for lower electronic states, 4 runs (188 atoms): 52 to 55 s each on one H200.", "ωB97M-V single point in our DFT code, with a search for lower electronic states, 4 runs (188 atoms): 162 to 164 s each on one H200."]}